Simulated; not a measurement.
{"formula": "SrHfN2", "space_group": "P4/nmm", "property": "elastic stiffness", "method": {"name": "r²SCAN, from the stresses under strains of about 1% with the atoms relaxed, at 0 K", "program": "dft", "known_error": "In our tests of r²SCAN on semiconductors and insulators without moments, the bulk modulus was typically 6% from the measured one (167 crystals), and the shear modulus 4%, mostly too high (57)."}, "notes": ["The constants are the independent ones, in Voigt's notation, with x along a and y in the plane of a and b.", "The first three moduli are a polycrystal's, as Hill's means of Reuss's and Voigt's bounds, and they give the sound speeds and the Debye temperature. The hydrostatic bulk modulus is a single crystal's, in the limit of zero pressure. The minimum conductivity is Cahill's estimate of what vibrations alone would carry in the same solid fully disordered, at high temperature, and isn't the crystal's.", "An elastically stable crystal can still have unstable vibrations.", "The values leave out spin–orbit coupling.", "The remaining notes are on the crystal's structure and ground state.", "The gap in r²SCAN is typically 20 to 30% too narrow, by our tests."], "caution": "Some of these results are doubtful; see the notes after them.", "structure": {"origin_choice": 2, "cell": {"a": 4.027, "c": 8.218}, "sites": [["Sr", "2c", 0.25, 0.25, 0.3574], ["Hf", "2c", 0.25, 0.25, 0.9072], ["N", "2a", 0.75, 0.25, 0], ["N", "2c", 0.25, 0.25, 0.6651]], "relaxed_in": "r²SCAN", "starting_structure": "a calculated one from the Open Quantum Materials Database"}, "values": {"bulk_modulus_GPa": 122, "shear_modulus_GPa": 47.4, "young_modulus_GPa": 126, "poisson_ratio": 0.33, "elastically_stable": true, "elastic_constants_GPa": {"C11": 165, "C12": 135, "C13": 81.3, "C33": 177, "C44": 52.9, "C66": 109}, "density_g_per_cm3": 7.33, "hydrostatic_bulk_modulus_GPa": 121, "bulk_modulus_bounds_GPa": [121, 122], "shear_modulus_bounds_GPa": [37.9, 57.0], "universal_anisotropy_index": 2.5, "bulk_over_shear_modulus": 2.57, "young_moduli_along_x_y_z_GPa": [52.9, 52.9, 133], "linear_compressibilities_along_x_y_z_per_TPa": [2.41, 2.41, 3.43], "longitudinal_sound_speed_km_per_s": 5.02, "transverse_sound_speed_km_per_s": 2.54, "mean_sound_speed_km_per_s": 2.85, "debye_temperature_K": 332, "minimum_lattice_thermal_conductivity_W_per_m_K": 0.86}, "ground_state": {"method": "r²SCAN", "program": "dft", "energy_above_hull_meV_per_atom": 0, "magnetic_order": "none"}, "notes_on_the_results": {"notes": ["The crystal is so anisotropic that its polycrystal's shear modulus, and what follows from that, is only a rough guide."]}, "run_times": {"this_property": ["r²SCAN relaxation in a fixed cell for the elastic constants, 5 runs (8 atoms, 128 k-points): from 16 s (2 steps) to 38 s (4 steps) on 4 vCPUs (Intel Xeon), summing to 2.6 min."]}}